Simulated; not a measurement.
{"formula": "Sc3O3(PO4)", "space_group": "R3m", "property": "Seebeck coefficient against doping and temperature", "of": {"carriers": "electrons"}, "method": {"name": "Boltzmann equation at a constant relaxation time, on r²SCAN's bands with spin–orbit coupling", "program": "The DFT code and BoltzTraP2 26.3.1", "known_error": "In our only tests with gaps over 1 eV in r²SCAN, on three oxides and TiCoSb, whose gaps reach 2.2 eV, it fell short of all 14 measured coefficients, typically by a third."}, "notes": ["BoltzTraP2 interpolated the bands from 131 k-points that symmetry leaves distinct, and misses further points near the edges by about 1 meV.", "Each mass is that of one parabolic band with as many electrons and the same conductivity or Seebeck coefficient.", "The values without an axis are for grains of all orientations side by side.", "While one sign of carrier conducts, the coefficient depends on how the relaxation time changes with energy, and not on its length. The second set of values has scattering in proportion to the density of states, which in doped crystals missed measurements by more, nearly always falling short, and sometimes had the wrong sign.", "Doping only moves the Fermi level in the static crystal's bands, which is crude at 10²¹ per cm³. Phonon drag and polarons are left out, and whether the crystal can be so doped or so heated isn't calculated.", "The remaining notes are on the crystal's structure and ground state.", "The gap in r²SCAN is typically 20 to 30% too narrow, by our tests."], "caution": "Some of these results are doubtful; see the notes after them.", "values": {"net_doping_per_cm3": [1e+18, 1e+19, 1e+20, 1e+21], "seebeck_coefficient_microvolt_per_K": {"300 K": [-761, -563, -364, -162], "600 K": [-799, -601, -402, -198], "900 K": [-817, -619, -420, -218]}, "seebeck_coefficient_with_scattering_by_density_of_states_microvolt_per_K": {"300 K": [-760, -562, -364, -169], "600 K": [-804, -606, -407, -204], "900 K": [-816, -618, -419, -215]}, "seebeck_coefficient_by_axis_microvolt_per_K": {"a": {"300 K": [-759, -561, -362, -160], "600 K": [-798, -600, -401, -198], "900 K": [-816, -618, -419, -217]}, "c": {"300 K": [-770, -572, -372, -166], "600 K": [-802, -604, -405, -201], "900 K": [-821, -623, -424, -222]}}, "conductivity_over_relaxation_time_1e18_per_ohm_m_s": {"300 K": [0.0065, 0.066, 0.66, 7.0], "600 K": [0.0067, 0.067, 0.67, 6.7], "900 K": [0.0061, 0.061, 0.61, 6.0]}, "conductivity_over_relaxation_time_by_axis_1e18_per_ohm_m_s": {"a": {"300 K": [0.0077, 0.077, 0.78, 8.1], "600 K": [0.0078, 0.078, 0.78, 7.8], "900 K": [0.0071, 0.071, 0.71, 6.9]}, "c": {"300 K": [0.0042, 0.042, 0.43, 4.7], "600 K": [0.0045, 0.045, 0.46, 4.6], "900 K": [0.0042, 0.042, 0.42, 4.1]}}, "fermi_level_above_the_conduction_band_bottom_eV": {"300 K": [-0.17, -0.11, -0.05, 0.03], "600 K": [-0.38, -0.26, -0.14, 0.0], "900 K": [-0.6, -0.42, -0.24, -0.05]}, "conductivity_mass_in_electron_masses": {"300 K": [4.3, 4.3, 4.3, 4.0], "600 K": [4.2, 4.2, 4.2, 4.2], "900 K": [4.6, 4.6, 4.6, 4.7]}, "seebeck_mass_in_electron_masses": {"300 K": [8.0, 8.0, 7.9, 6.8], "600 K": [5.3, 5.3, 5.3, 4.7], "900 K": [4.1, 4.1, 4.1, 3.7]}, "highest_power_factor_over_relaxation_time_1e10_W_per_m_K2_s": {"300 K": 18, "600 K": 27, "900 K": 28}, "doping_at_that_power_factor_per_cm3": {"300 K": 9e+20, "600 K": 1e+21, "900 K": 1e+21}, "seebeck_coefficient_at_that_power_factor_microvolt_per_K": {"300 K": -172, "600 K": -198, "900 K": -218}, "gap_of_these_bands_eV": 5.29}, "structure": {"cell": {"a": 8.317, "c": 7.214}, "sites": [["Sc", "9b", 0.1317, 0.8683, 0], ["P", "3a", 0, 0, 0.5974], ["O", "3a", 0, 0, 0.8158], ["O", "9b", 0.2079, 0.7921, 0.7694], ["O", "9b", 0.2321, 0.7679, 0.1987]], "relaxed_in": "r²SCAN", "starting_structure": "a calculated one from the Open Quantum Materials Database"}, "ground_state": {"method": "r²SCAN", "program": "dft", "energy_above_hull_meV_per_atom": 79, "magnetic_order": "none"}, "notes_on_the_results": {"notes": ["The bands have a gap of 5.29 eV, against a gap of 5.29 eV without spin–orbit coupling.", "Within 0.3 eV of their bottom, the conduction bands have minima at the zone-boundary point k = (0, 1, 0.5) (one valley). Here k is in the reciprocal axes of the conventional cell. Valleys with a barrier of under 15 meV between them count as one.", "The highest power factor is sought among the dopings of 10¹⁷ to 10²¹ per cm³ that give the coefficient the carriers' own sign, and leave the Fermi level within 0.5 eV of the gap. At 600 and 900 K it is still rising at one of those limits."]}, "run_times": {"this_property": ["r²SCAN+SOC single point with band energies, 2 runs (11 atoms, 80 k-points): 14 s (bands at 44 k-points) and 50 s (bands at 127 k-points) on 16 vCPUs (Intel Xeon).", "BoltzTraP2, band interpolation and Boltzmann transport (11 atoms, 26 bands, 131 irreducible k-points): 8 s on 4 vCPUs (AMD EPYC).", "BoltzTraP2, band interpolation and search for valleys (11 atoms, 26 bands, 131 irreducible k-points): 2 s on 4 vCPUs (AMD EPYC).", "Together these used 18 vCPU-minutes."]}}